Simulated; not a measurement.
{"formula": "Mn3Cr2Si3O12", "space_group": "Ia-3d", "property": "surface energy and band edges", "of": {"face": "(1 0 0)", "terminations": ["Mn (out of MnSi), with 2 O at 0.36 Å beneath it as cut", "Si (out of MnSi), with 2 O at 0.36 Å beneath it as cut"]}, "method": {"name": "r²SCAN+U (U = 1.7 eV on Mn and 1 eV on Cr) on a slab", "program": "dft"}, "notes": ["The cut shares one plane's atoms unevenly between the two sides, and a face that ends in a whole plane can have very different values.", "The cut breaks 11.5 Mn–O (2.28 to 2.41 Å), 5.8 Cr–O (1.98 Å) and 2.9 Si–O (1.64 Å) bonds per nm², for the two new faces together.", "The slab's two sides differ, so its energy and stress are their means, and any pair of numbers is in the order of the terminations.", "With a U, the d or f electrons at a face may have several states, and no other was sought.", "The slab is bare and stoichiometric. A learned potential (PET-OMat) chose its cut.", "The remaining notes are on the crystal's structure and ground state.", "In our tests on oxides, the gap in r²SCAN with a U missed measured ones by 0.5 eV on average, and was about as often too wide as too narrow.", "r²SCAN+U can choose the wrong magnetic order, or give one to a crystal that really has none."], "caution": "Some of these results are doubtful; see the notes after them.", "values": {"mean_surface_energy_J_per_m2": null, "ionisation_energy_eV": null, "electron_affinity_eV": null}, "structure": {"cell": {"a": 11.782}, "sites": [["Mn", "24c", 0.125, 0, 0.25], ["Cr", "16a", 0, 0, 0], ["Si", "24d", 0.375, 0, 0.25], ["O", "96h", 0.036, 0.0509, 0.6558]], "relaxed_in": "r²SCAN+U (U = 1.7 eV on Mn and 1 eV on Cr)", "starting_structure": "a calculated one from the Materials Project", "slab": {"atoms": 240, "thickness_A": 17.7, "surface_cell": {"a": 11.78, "b": 11.78, "gamma": 90.0}}}, "ground_state": {"method": "r²SCAN+U", "program": "dft", "energy_above_hull_meV_per_atom": 14, "magnetic_order": "ferromagnetic"}, "notes_on_the_results": {"notes": ["As cut, the slab has an electric field inside, from a polar cut or from charge that passes between its sides, and it wasn't relaxed. Another termination of this face needn't have one. Such a field tilts a slab's levels, and makes its energy depend on its thickness. So its figures are unreliable, and none is given as a value."], "on_the_method": {"known_error": "None applies, since it gives no value."}}, "run_times": {"this_property": ["The learned potential PET-OMat, first guess at the structure, which DFT may not use (80 atoms): 10 s on 4 vCPUs (AMD EPYC).", "The learned potential PET-OMat, screening and relaxations of candidate slabs, 4 runs: from 10 s (at most 96 atoms) to 11 min (at most 200 atoms, 2 faces) on 16 vCPUs (Intel Xeon), summing to 18 min.", "r²SCAN+U single point, 12 runs (spin-polarised): from 22 s (80 atoms, 20 k-points) to 21 min (240 atoms, 9 k-points, cell with vacuum) on 16 vCPUs, summing to 74 min.", "r²SCAN+U single point, 2 runs (240 atoms, 36 k-points, spin-polarised, cell with vacuum): 14 to 36 min each on 32 vCPUs.", "r²SCAN+U relaxation in a fixed cell (160 atoms, 4 k-points, spin-polarised, cell with vacuum, 18 steps): 17 min on 16 vCPUs (Intel Xeon).", "r²SCAN+U relaxation in a fixed cell (240 atoms, 9 k-points, spin-polarised, cell with vacuum, 7 steps): 17 min on 32 vCPUs (Intel Xeon).", "r²SCAN+U single point with band energies, 2 runs (spin-polarised): 38 s (80 atoms, 2×2×2 k-mesh, bands at 1 k-point) and 37 min (240 atoms, 9 k-points, bands at 14 k-points, cell with vacuum) on 16 vCPUs (Intel Xeon).", "HSE06 single point (80 atoms, 2×2×2 k-mesh, spin-polarised): 48 s on 32 vCPUs (AMD EPYC).", "HSE06 single point (160 atoms, 4 k-points, spin-polarised, cell with vacuum): 31 min on 16 vCPUs (Intel Xeon).", "Together these used 84 vCPU-hours.", "These runs were for 4 cuts of its faces together."]}}